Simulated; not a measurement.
{"formula": "SrPd4SbAs2", "space_group": "P4/mmm", "property": "orbital make-up of the electronic states", "method": {"name": "r²SCAN, with Löwdin's projections of the states", "program": "our DFT code", "known_error": "In our tests on 61 crystals, our DFT code and VASP agreed within 0.05 eV on a centre and 1 point on a share nine times in ten, but another choice of orbitals often changes a share by 10 to 60% of itself, and typically moves a centre by 0.1 eV, or by 0.3 for an early metal's d and 0.7 for a metal's p."}, "notes": ["Our DFT code projects the states on free atoms' orbitals, made orthogonal by Löwdin's method, and our own script averages over energy, so counts and shares are approximate.", "A shell's centre is the mean energy of the middle 80% of its filled states, over all its element's atoms, and its marks are the means around their 10% and 90% points. Its count includes its share of the bonds, so a formally empty shell has one too.", "Energies are from the Fermi level, and states are counted down to −12 eV, or −17 for Sb 5s, Sb 5p, As 4s and As 4p. A shell may have gaps between its marks, so its centre is a mean and needn't be a level. Weight in a distant band can pull a mark far out, and the centre too.", "Densities of states are of both spins, and are converged to about 5%, except beside narrow peaks and in dips. Those at the Fermi level are averaged over about 0.1 eV, so beside a steep edge they take in its tail.", "The rest of the states lies in shells that aren't named, such as most elements' outer s, or in no orbital, as between the atoms. Most metals' empty p shells aren't projected on, so their neighbours' counts and shares take in part of that weight.", "The empty d shell of Sr is projected on for the shares, and not for the counts.", "The d shell of Sr is wide enough to take in part of the neighbours' states, so its weight at the Fermi level can be too high.", "These states are calculated without spin–orbit coupling, which would split Sb 5p."], "values": {"filled_shells": {"Pd 4d": {"electrons_per_atom": 9.4, "centre_eV": -3.23, "lower_mark_eV": -5.0, "upper_mark_eV": -1.5}, "Sb 5s": {"electrons_per_atom": 1.6, "centre_eV": -10.22, "lower_mark_eV": -11.2, "upper_mark_eV": -3.2}, "Sb 5p": {"electrons_per_atom": 3.3, "centre_eV": -4.25, "lower_mark_eV": -5.9, "upper_mark_eV": -0.7}, "As 4s": {"electrons_per_atom": 1.7, "centre_eV": -11.64, "lower_mark_eV": -12.9, "upper_mark_eV": -5.9}, "As 4p": {"electrons_per_atom": 3.8, "centre_eV": -3.85, "lower_mark_eV": -6.0, "upper_mark_eV": -0.7}}, "states_at_the_fermi_level_per_eV_per_atom": 0.41, "mean_states_per_eV_per_atom_in_ranges_from_the_fermi_level": {"−1.5 to 0 eV": 0.57, "−0.3 to 0 eV": 0.48, "0 to 0.3 eV": 0.39, "0 to 1.5 eV": 0.34}, "shares_at_the_fermi_level_percent": {"Pd 4d": 40, "As 4p": 21, "Sb 5p": 17, "Sr 4d": 8, "As 4s": 3, "Sb 5s": 1, "the rest": 8}, "states_at_the_fermi_level_per_eV_per_atom_of_its_element": {"Sr 4d": 0.28, "Pd 4d": 0.33, "Sb 5s": 0.049, "Sb 5p": 0.57, "As 4s": 0.055, "As 4p": 0.35}}, "structure": {"cell": {"a": 4.41, "c": 8.111}, "sites": [["Sr", "1a", 0, 0, 0], ["Pd", "4i", 0, 0.5, 0.3113], ["Sb", "1b", 0, 0, 0.5], ["As", "2h", 0.5, 0.5, 0.1562]], "relaxed_in": "r²SCAN", "starting_structure": "a calculated one from the Alexandria database"}, "ground_state": {"method": "r²SCAN", "program": "our DFT code", "energy_above_hull_meV_per_atom": 30, "magnetic_order": "none"}, "notes_on_the_results": {"notes": ["Within 1.5 eV of the Fermi level the density of states, per eV and atom and averaged over about 0.1 eV, is highest (0.75) at −0.70 eV. Within 1.5 eV of the Fermi level it is lowest (0.29) at +0.80 eV."]}, "run_times": {"this_property": ["Our DFT code, r²SCAN single point with density of states, 2 runs (8 atoms, 320 k-points, 1,800-point k-mesh for the density of states): 8 to 15 s each on 16 vCPUs (AMD EPYC).", "Of these, the runs added for the analysis of the shells (methods run: r²SCAN) used 2.1 vCPU-minutes.", "Of these, the runs added for the analysis of the Fermi level (methods run: r²SCAN) used 4.0 vCPU-minutes.", "A calculation may also rest on runs that weren't added for it."]}}